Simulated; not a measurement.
{"formula": "LiTl2VBr6", "space_group": "P-1", "property": "band gap", "method": {"name": "HSE06, without phonons or spin–orbit coupling, but for the values that name the coupling", "program": "dft", "known_error": "In our tests on 44 magnetic insulators of 3d metals, HSE06 missed the measured gap, mostly an edge of absorption, by 0.7 eV on average, and was usually too wide."}, "notes": ["Whether the gap is direct is judged in the zone of the magnetic cell, which is twice as large as the crystal's primitive cell and folds its bands.", "Excitations within a partly filled d shell can absorb light far below this gap.", "That is with the moments along c, and is only an estimate, since a magnet's band edges may be other states in the two methods.", "The remaining notes are on the crystal's structure and ground state.", "r²SCAN+U+rVV10 can choose the wrong magnetic order, or give one to a crystal that really has none.", "With a U, an order of the d orbitals can distort a crystal far more than it really does."], "structure": {"cell": {"a": 6.413, "b": 7.127, "c": 7.165, "alpha": 60.97, "beta": 82.07, "gamma": 81.57}, "sites": [["Li", "1a", 0, 0, 0], ["Tl", "2i", 0.2746, 0.6754, 0.6585], ["V", "1d", 0.5, 0, 0], ["Br", "2i", 0.2064, 0.1666, 0.1665], ["Br", "2i", 0.2924, 0.1611, 0.667], ["Br", "2i", 0.3003, 0.6671, 0.1539]], "relaxed_in": "r²SCAN+U+rVV10 (U = 1 eV on V)", "starting_structure": "a calculated one, made by putting other elements into a structure from the Materials Project or the Crystallography Open Database and relaxing it with the learned potential PET-OMat"}, "values": {"band_gap_eV": 2.6, "gap_type": "indirect", "least_direct_gap_eV": 2.72, "band_gap_with_spin_orbit_eV": 2.58, "sizes_of_the_largest_moments_within_atomic_spheres_μB": {"V": 1.83}}, "ground_state": {"method": "r²SCAN+U+rVV10", "program": "dft", "energy_above_hull_meV_per_atom": 0, "band_gap_eV": 1.41, "band_gap_with_spin_orbit_eV": 1.38, "magnetic_order": "antiferromagnetic"}, "notes_on_the_results": {"notes": ["The gap with spin–orbit coupling is HSE06's, less the 0.02 eV that the coupling takes from the gap in r²SCAN+U+rVV10 on this structure.", "The remaining notes are on the crystal's structure and ground state.", "The crystal's relaxation began in space group P-3m1 with 10 atoms in the primitive cell, and didn't keep that symmetry."]}, "run_times": {"this_property": ["HSE06 single point with band energies (20 atoms, 18 k-points, bands at 8 k-points, spin-polarised): 50 s on 32 vCPUs (Intel Xeon)."]}}